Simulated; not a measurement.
{"formula": "Ba3La3Ti4NbO18", "space_group": "R3m", "property": "band gap", "method": {"name": "HSE06, without phonons or spin–orbit coupling, but for the values that name the coupling", "program": "dft", "known_error": "In our tests on 25 oxides of early transition metals to which it gave 2 to 4 eV, HSE06 missed the measured gap, mostly an edge of absorption, by 0.4 eV on average, and was usually too wide."}, "notes": ["Coordinates of k are in the reciprocal axes of the conventional cell."], "values": {"band_gap_eV": 3.99, "gap_type": "direct", "valence_top_at": "Γ", "conduction_bottom_at": "Γ", "least_direct_gap_eV": 3.99, "band_gap_with_spin_orbit_eV": 3.98}, "structure": {"cell": {"a": 5.624, "c": 40.892}, "sites": [["Ba", "3a", 0, 0, 0], ["Ba", "3a", 0, 0, 0.1732], ["Ba", "3a", 0, 0, 0.4464], ["La", "3a", 0, 0, 0.2721], ["La", "3a", 0, 0, 0.5481], ["La", "3a", 0, 0, 0.7234], ["Ti", "3a", 0, 0, 0.0847], ["Ti", "3a", 0, 0, 0.3605], ["Ti", "3a", 0, 0, 0.6372], ["Ti", "3a", 0, 0, 0.9134], ["Nb", "3a", 0, 0, 0.8118], ["O", "9b", 0.1628, 0.8372, 0.6125], ["O", "9b", 0.164, 0.836, 0.7765], ["O", "9b", 0.1657, 0.8343, 0.501], ["O", "9b", 0.1665, 0.8335, 0.0563], ["O", "9b", 0.168, 0.832, 0.3356], ["O", "9b", 0.1695, 0.8305, 0.8939]], "relaxed_in": "r²SCAN", "starting_structure": "a calculated one from the Alexandria database"}, "ground_state": {"method": "r²SCAN", "program": "dft", "energy_above_hull_meV_per_atom": 43, "band_gap_eV": 2.94, "magnetic_order": "none"}, "notes_on_the_results": {"notes": ["The conduction bands are as low at the zone-boundary point k = (0, 0, 1.5), to within 0.01 eV.", "The gap with spin–orbit coupling is HSE06's, less the 0.01 eV that the coupling takes from the gap in r²SCAN on this structure."]}, "run_times": {"this_property": ["HSE06 single point (29 atoms, 32 k-points): 29 s on 16 vCPUs (AMD EPYC).", "r²SCAN+SOC single point with band energies (29 atoms, 32 k-points, with a search for the band edges over many further k-points): 75 s on 16 vCPUs (AMD EPYC).", "Together these used 28 vCPU-minutes.", "Of these, the runs added for a study of the band edges with spin–orbit coupling (methods run: r²SCAN+SOC) used 20 vCPU-minutes.", "A calculation may also rest on runs that weren't added for it."]}}